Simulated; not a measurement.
{"formula": "Ti2TaAuC", "space_group": "P4/mmm", "property": "a calculation that gave no result", "of": {"calculation": "magnetocrystalline anisotropy", "settings": {"functional": "r2SCAN", "self-consistent": false}}, "method": {"name": "magnetocrystalline anisotropy, for the crystal as relaxed in r²SCAN", "program": "dft"}, "caution": "The crystal's structure or ground state is in some doubt; see the notes after the results.", "structure": {"cell": {"a": 4.165, "c": 4.268}, "sites": [["Ti", "2e", 0, 0.5, 0.5], ["Ta", "1a", 0, 0, 0], ["Au", "1c", 0.5, 0.5, 0], ["C", "1b", 0, 0, 0.5]], "relaxed_in": "r²SCAN", "starting_structure": "a calculated one from the Alexandria database"}, "ground_state": {"method": "r²SCAN", "program": "dft", "energy_above_hull_meV_per_atom": 106, "magnetic_order": "ferromagnetic"}, "notes_on_the_results": {"notes": ["The anisotropy is not settled, since the spins' response to spin–orbit coupling could not be solved.", "The remaining notes are on the crystal's structure and ground state.", "DFT often gives a metal weak moments that the real one lacks, so this one's may not be real."]}, "run_times": {"this_calculation": ["r²SCAN single point with force-theorem magnetic anisotropy, stopped by an error (5 atoms, 500 k-points, spin-polarised): 12 s on 16 vCPUs (AMD EPYC)."]}}